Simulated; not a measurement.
{"formula": "Tl2OsF6", "space_group": "P-3m1", "property": "refractive index and optical absorption", "method": {"name": "r²SCAN by independent particles, moved to HSE06's gap, without excitons, local fields, phonons or spin–orbit coupling", "program": "dft", "known_error": "We have no test on magnets, and in our tests on 54 other crystals with direct gaps over 1.2 eV, it missed the refractive index measured below the gap by 3% on average."}, "notes": ["Spin–orbit coupling, which is left out, may change the gap and this spectrum.", "The onsets share the error of HSE06's gap. In our one test on a magnet of a 4d or 5d metal HSE06's gap was about 2 eV wider than the measured one, and in 44 magnetic insulators of 3d metals it missed by 0.7 eV on average.", "The remaining notes are on the crystal's structure and ground state.", "With spin–orbit coupling a gap in r²SCAN is usually too narrow, so it needn't be nearer the real one than the gap without.", "The magnetic orders were compared without spin–orbit coupling, which is strong on Os, and can change which is lowest.", "r²SCAN can choose the wrong magnetic order, or give one to a crystal that really has none."], "caution": "Some of these results are doubtful; see the notes after them.", "structure": {"cell": {"a": 6.062, "c": 4.66}, "sites": [["Tl", "2d", "1/3", "2/3", 0.2927], ["Os", "1a", 0, 0, 0], ["F", "6i", 0.1594, 0.8406, 0.784]], "relaxed_in": "r²SCAN", "starting_structure": "a calculated one, made by putting other elements into a structure from the Materials Project or the Crystallography Open Database and relaxing it with the learned potential PET-OMat"}, "values": {"refractive_index_at_long_wavelengths": 1.8, "electronic_permittivity": 3.23, "refractive_index_at_589_nm": 1.83, "refractive_index_at_589_nm_by_polarisation": {"across c": 1.85, "along c": 1.81}, "birefringence_at_long_wavelengths": 0.033, "birefringence_at_589_nm": 0.04, "abbe_number": null, "onset_of_direct_absorption_at_1_per_μm_eV": 3.69, "onset_above_band_gap_eV": 1.49, "onset_of_direct_absorption_at_10_per_μm_eV": 5.41, "direct_absorption_at_589_nm_per_μm": 0, "efficiency_of_an_ideal_solar_cell_0.5_μm_thick_by_direct_absorption_percent": 1.8}, "ground_state": {"method": "r²SCAN", "program": "dft", "energy_above_hull_meV_per_atom": 11, "magnetic_order": "antiferromagnetic", "kind_of_order_is_decided_in_this_method": false}, "notes_on_the_results": {"notes": ["Every transition is moved up by 1.50 eV, which makes the least direct gap 2.22 eV, as in HSE06. That is also its band gap, to within 0.02 eV.", "The transition across r²SCAN's least direct gap is forbidden or nearly so: its Kane energy 2|p|²/m is under 0.01 eV. No transition at that point up to 3.0 eV higher has a mean Kane energy of 1 eV.", "Direct absorption that is under 1 per μm, but can still matter in a thick piece, begins at the least direct gap of 2.22 eV.", "Some polarisation reaches 1 per μm at 2.36 eV, but from 2.39 to 3.68 eV none does, and only at 3.71 eV do they all. By axis, it is first reached at 3.69 eV across c and 3.71 eV along c. In between, the strongest absorption falls back to 0.00 per μm, at 2.58 eV.", "Up to 9 eV, the mean ε₂, smoothed by 0.1 eV, has peaks of 1.0 at 5.6 eV and 5.0 at 7.5 eV.", "The mean index rises by 0.0185 from 656 to 486 nm, for an Abbe number of 45.0, which doesn't count, since the crystal absorbs at or near those wavelengths.", "Sunlight (AM1.5G) offers 10.5 mA/cm² above the band gap of 2.21 eV, of which a film 500 nm thick on a mirror, with no reflection at its front, absorbs 1.1. With only the radiative loss of a perfect absorber with that gap, a film's efficiency would be 1.8%. That is as uncertain as the absorption near the edge.", "The shift exceeds the gap that it corrects, so the strength of the absorption near the edge is uncertain. Where that absorption is strong, the index is uncertain too, even at long wavelengths. In a magnet one shift for all transitions is crude, and those within an ion's own shell, which colour many such crystals, are missing. With Tl, spin–orbit coupling could lower the edge by anything from almost nothing to about 1.2 eV, and no value from this spectrum is corrected for that. If p, d or f levels of Tl and Os form a band edge, spin–orbit coupling mixes them, which can brighten a weak or forbidden transition, though not one that parity forbids, and can shrink the spread between polarisations.", "The order of its spins splits polarisations that the given structure makes alike, so the spread of the onsets is unsure, and the birefringence may owe something to that order.", "A weaker band lies below the main absorption, and the onset at 1 per μm may be either's.", "The remaining notes are on the crystal's structure and ground state.", "The magnetic order is undecided, since the lowest states are too close to rank with confidence.", "Without a U, the gap in r²SCAN of a compound with moments on an open d shell can be several times too narrow."]}, "run_times": {"this_property": ["HSE06 single point with band energies (18 atoms, 30 k-points, bands at 8 k-points, spin-polarised): 1.9 min on 16 vCPUs (Intel Xeon).", "r²SCAN single point with independent-particle optics (18 atoms, 126 k-points, 63-point k-mesh for the optics, 155 bands, k·p interpolation between the k-points, spin-polarised): 85 s on 16 vCPUs (Intel Xeon).", "r²SCAN single point with independent-particle optics (18 atoms, 126 k-points, 1 k-point for the optics, 35 empty bands, spin-polarised): 1.9 min on 16 vCPUs (Intel Xeon).", "Together these used 83 vCPU-minutes."]}}